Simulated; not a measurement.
{"formula": "Bi2Se3", "space_group": "P2_1/m", "property": "band gap", "method": {"name": "HSE06, without phonons or spin–orbit coupling, but for the values that name the coupling", "program": "dft", "known_error": "In our tests on 56 compounds of Tl, Pb or Bi, HSE06 without spin–orbit coupling missed the measured gap by 0.5 eV on average, and was usually too wide."}, "notes": ["HSE06's band edges were sought on its k-mesh, at points where the ground state's bands lie at or near their edges, and where its own levels pointed to a narrower gap. So a place that symmetry doesn't fix is usually taken from those bands, and is only rough.", "The change that spin–orbit coupling makes to the gap is from HSE06 made self-consistent with it.", "The gap with the coupling is the one to compare with measurement.", "In our tests on 16 gaps under 4 eV, HSE06 with the coupling was 0.2 eV narrower than measured on average, and it can be 1 eV narrower in an ionic crystal.", "Coordinates of k are in the reciprocal axes of the conventional cell."], "structure": {"cell": {"a": 7.2, "b": 4.139, "c": 10.261, "beta": 88.39}, "sites": [["Bi", "2e", 0.0953, 0.25, 0.1455], ["Bi", "2e", 0.747, 0.25, 0.5175], ["Se", "2e", 0.0756, 0.25, 0.6666], ["Se", "2e", 0.4246, 0.25, 0.329], ["Se", "2e", 0.752, 0.25, 0.0148]], "relaxed_in": "r²SCAN+rVV10", "starting_structure": "a calculated one from the Alexandria database"}, "values": {"band_gap_eV": 1.35, "gap_type": "indirect", "valence_top_at": "near k = (0.06, 0.05, −0.17)", "conduction_bottom_at": "near k = (0.2, 0, 0.41)", "least_direct_gap_eV": 1.46, "least_direct_gap_at": "near k = (0.22, 0, 0.35)", "band_gap_with_spin_orbit_eV": 0.69, "least_direct_gap_with_spin_orbit_eV": 0.78}, "measured": ["Measured on Bi2Se3 (tetradymite, R-3m): band gap 0.27 eV (298 K).", "Measured on Bi2Se3 (tetradymite type, R-3m): band gap 0.28 eV.", "Measured on Bi2Se3 (rhombohedral, R-3m): band gap 0.3 eV (single crystal).", "Measured on Bi2Se3 (quintuple-layer structure, R-3m): band gap 0.3 eV (ARPES)."], "ground_state": {"method": "r²SCAN+rVV10", "program": "dft", "energy_above_hull_meV_per_atom": 13, "band_gap_eV": 1.12, "band_gap_with_spin_orbit_eV": 0.53, "magnetic_order": "none"}, "notes_on_the_results": {"notes": ["At their nearest, the two edges' k-points lie 0.28 Å⁻¹ apart.", "The remaining notes are on the crystal's structure and ground state.", "The crystal lies 13 meV per atom above another structure of this formula, a measured one (COD 9011965) in space group R-3m."]}, "run_times": {"this_property": ["HSE06 single point with band energies, 2 runs (10 atoms): 22 s (18 k-points, bands at 5 k-points) and 51 s (72 k-points, bands at 9 k-points) on 16 vCPUs (AMD EPYC).", "HSE06+SOC single point with band energies (10 atoms, 18 k-points, bands at 5 k-points): 84 s on 32 vCPUs (AMD EPYC).", "Together these used 64 vCPU-minutes."]}}